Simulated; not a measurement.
{"step": "MoF2* → MoF* + F*", "covered_by": "I*, 7 in the cell, or 6.2 a nm²", "face": "Mo(110)", "about": "Part of a network of reactions for the thermal atomic layer deposition of Mo on itself. The slab was cut from the crystal at rev-vdW-DF2's lattice (a = 3.149 Å), and is 6.7 Å thick, with its lowest 50% of atoms held. In rev-vdW-DF2's tests of this slab with Cl, CO and an adatom, a finer k-mesh than the energies' moved an energy of adsorption by up to 0.03 eV (1.5%), a wider cell (where the site was the same) by 0.02 eV (0.8%), and more held layers by 0.02 eV (0.9%), where the percentages are of those energies' mean size. ", "method": "Plane-wave PAW DFT in our DFT code. rev-vdW-DF2 made the structures and vibrations, from starts that learned potentials proposed, and r²SCAN+rVV10, optB88-vdW and RPBE are single points on those structures. optB88-vdW is close kin to rev-vdW-DF2, so their agreement shows little. RPBE has no dispersion, so it binds large fragments too weakly, to the slab and to each other. A star marks what is adsorbed. Energies are electronic, with no zero-point energy unless they say so. PET-MAD ran with D3 dispersion. The slab is Mo64, with its lowest 32 atoms held, in a cell of 1.12 nm² by 25 Å, with a dipole correction. Its k-mesh is 2×2 shifted for structures and 3×3 for energies, which are extrapolated from a Gaussian smearing of 0.2 eV. Each energy had a search for lower electronic states. rev-vdW-DF2's also tested for a magnet, and the other methods have spin only where it found one. In a bond or a structure the slab's atoms are marked (s) and the layer's (l), and z is from the slab's highest atom under the layer alone. Atoms count as bonded within 1.22 times the sum of their covalent radii plus 0.1 Å, and hollows of different stacking aren't told apart. Wavenumbers are with the slab held still, so by the reduced mass the stretch of a bond to one of its atoms is too low, by up to about half where that atom is much the lighter. The layer is held still too, so the stretch of a heavy atom's bond to one of its light atoms can be several times too low. The layer's copies are spectators, and whatever the equation names is added to them. Every structure has that same count, which stay whole on the slab but are arranged anew, and its energy is taken against the layer alone, as its own search arranged it, which needn't be the lowest way. What is added can squeeze the spectators into the rest of a small cell, which can cost more than on a wide face at this coverage. Only a metal atom that is added, bare or in a complex, may bond to spectators, and not if one of its ligands is their like. Any other bond to one counts as another species, and so as another step. Whether such a layer would form, or last at a process's temperature, isn't tested here. Each reactant and product is at its lowest found, in a cell of its own with the whole layer.", "the_layer_alone_in_rev-vdW-DF2": {"copies_by_their_bonds": {"I to 3 Mo": 6, "I to 4 Mo": 1}}, "search": "The learned potential PET-MAD began 18 scans and 40 guesses with the bonds half made, tried tops in 64 further arrangements of the spectators, and refined the lowest. DFT tried 2 of its lowest paths, and a lower one may exist. Moves between sites, of the spectators too, are taken to be faster than the step.", "known_errors": ["Against 15 barriers of small molecules on Ru, Rh, Ir and NiAl, derived from measurements (three are those of functionals that match molecular beams, one of them RPBE), the mean absolute error was 0.41 eV (46% of the mean size) in rev-vdW-DF2, 0.50 (55%) in r²SCAN+rVV10, 0.35 (39%) in optB88-vdW and 0.16 (18%) in RPBE. On average rev-vdW-DF2 put the 7 from the gas 0.56 eV (77%) too low, the 5 splittings on the surface 0.29 eV (31%) too low and the 3 recombinations 0.28 eV (22%) too high. In rev-vdW-DF2, 29 differences between them of over 0.2 eV (0.87 on average) were 58% off, and 86% had the right sign. So rev-vdW-DF2 missed our pass mark (0.2 eV and 25%, with differences under 50% off and 85% right in sign). RPBE met it. Trends between faces are barely tested. No measured case had a halogen, a precursor or a large ligand, or was on Mo or a silicide.", "In all 26 whole reactions that were checked against tabulated enthalpies (of metal halides, carbonyls and RuO₄), all four methods put the way from the gaseous precursor to the film too far uphill, by a mean 1.6 to 1.9 eV a molecule (47% to 57% of the mean size). Their spread doesn't show this error, and how it's shared among the steps is unknown.", "That check is of clean faces. Among spectators only two values were checked, water's binding among O on Ru and CO's barrier to burning among O on Rh (with 0.44 of a layer, against the measured 0.5), and the mean absolute error was 0.18 eV (20% of the mean size) in rev-vdW-DF2, 0.33 (37%) in r²SCAN+rVV10, 0.18 (21%) in optB88-vdW and 0.27 (30%) in RPBE. These are too few for a pass.", "A lower arrangement may exist. A fragment that is no step's reactant has seldom had such a start.", "Of 161 random states and tops on covered faces, a search twice as long from another seed found one lower by over 0.1 eV for 29 (18%), by 1.12 eV at most, and only a higher one for 25. It found one for 1 of the 2 that had none.", "In 14 random cases with no spin in the narrower cells, VASP's r²SCAN+rVV10 gave the saddles' heights over their two ends within 0.008 eV of this program's on average (1.0% of their mean size), and 0.04 eV at worst."], "outcome": "The top is a saddle that was converged on DFT's forces, with a negative curvature along its mode. DFT relaxations from its two sides gave the structures before and after it. Those could stop at 0.05 eV/Å, so either may be a shelf and no true minimum.", "top_above_the_reactants_eV": {"covered": {"rev-vdW-DF2": 0.51, "r²SCAN+rVV10": 0.48, "optB88-vdW": 0.49, "RPBE": 0.54, "range": "0.06 eV, 12% of their mean size (0.03 eV without RPBE)"}, "clean": {"rev-vdW-DF2": 0.93, "r²SCAN+rVV10": 0.94, "optB88-vdW": 0.93, "RPBE": 0.79}}, "top_above_the_products_eV": {"covered": {"rev-vdW-DF2": 0.64, "r²SCAN+rVV10": 0.62, "optB88-vdW": 0.66, "RPBE": 0.66, "range": "0.04 eV, 6% of their mean size (0.04 eV without RPBE)"}, "clean": {"rev-vdW-DF2": 0.63, "r²SCAN+rVV10": 0.69, "optB88-vdW": 0.63, "RPBE": 0.65}}, "reaction_energy_eV": {"covered": {"rev-vdW-DF2": -0.14, "r²SCAN+rVV10": -0.14, "optB88-vdW": -0.17, "RPBE": -0.12, "range": "0.05 eV, 35% of their mean size (0.03 eV without RPBE)", "signs": "agree"}, "clean": {"rev-vdW-DF2": 0.3, "r²SCAN+rVV10": 0.25, "optB88-vdW": 0.3, "RPBE": 0.15}}, "rise_of_the_top_from_the_clean_face_eV": {"rev-vdW-DF2": 0.87, "r²SCAN+rVV10": 0.94, "optB88-vdW": 0.91, "RPBE": 1.22, "range": "0.35 eV, 36% of their mean size (0.07 eV without RPBE)", "signs": "agree"}, "rates": {"about": "By transition-state theory, at kT/h over the highest in free energy of the top and the two sides, with no tunnelling, diffusion or count of equivalent paths. Where two fragments meet, a constant is per site, and is to be multiplied by both coverages. The adsorbate's atoms vibrate harmonically on a rigid slab, with imaginary modes and those under 50 cm⁻¹ raised to that, which understates the entropy of what is loosely bound. They leave out the layer's own vibrations and the entropy of its arrangements.", "°C": [200, 300, 400], "forward": {"rev-vdW-DF2_zero_point_change_to_the_top_eV": -0.02, "rev-vdW-DF2_prefactor_over_the_top_at_300_°C_per_s": "7.9e+12", "log10_rate_constant_per_s": {"rev-vdW-DF2": [7.7, 8.6, 9.3], "r²SCAN+rVV10": [8.0, 8.9, 9.5], "optB88-vdW": [7.9, 8.8, 9.4], "RPBE": [7.3, 8.3, 9.0], "range": [0.7, 0.6, 0.5], "range_without_RPBE": [0.3, 0.3, 0.2]}}, "backward": {"rev-vdW-DF2_zero_point_change_to_the_top_eV": -0.01, "rev-vdW-DF2_prefactor_over_the_top_at_300_°C_per_s": "4.8e+12", "log10_rate_constant_per_s": {"rev-vdW-DF2": [5.9, 7.1, 8.0], "r²SCAN+rVV10": [6.2, 7.3, 8.1], "optB88-vdW": [5.8, 7.0, 7.8], "RPBE": [5.7, 6.9, 7.8], "range": [0.5, 0.4, 0.3], "range_without_RPBE": [0.4, 0.3, 0.3]}}}, "in_rev-vdW-DF2": {"apart": {"MoF2*": "Mo to 4 Mo; F to 1 Mo; Mo to a spectator's I (×3)", "MoF*": "Mo to 4 Mo; Mo to a spectator's I (×2)", "F*": "F to 2 Mo"}, "along_the_path": {"before": {"eV_against_the_top_on_the_structures_mesh": -0.51, "parting_Mo1–F2_Å": 2.09, "bonded": "Mo to 4 Mo; F to 1 Mo; Mo to a spectator's I (×3)"}, "top": {"eV_against_the_top_on_the_structures_mesh": 0.0, "parting_Mo1–F2_Å": 2.93, "bonded": "Mo to 4 Mo; F to 1 Mo; Mo to a spectator's I (×2)"}, "after": {"eV_against_the_top_on_the_structures_mesh": -0.18, "parting_Mo1–F2_Å": 3.42, "bonded": "Mo to 4 Mo; F to 3 Mo; Mo to a spectator's I (×2)"}}, "at_the_top": {"bonds_to_the_slab_Å": {"Mo1–Mo(s)": [2.52, 2.53, 2.57, 2.9], "F2–Mo(s)": [1.99]}, "own_bonds_Å": {"Mo1–F3": 1.93}, "bader_charge_e": -0.64, "bader_charges_e": {"Mo1": 0.75, "F2": -0.72, "F3": -0.67}, "work_function_eV": {"the_layer_alone": 4.12, "with_it": 4.58}, "wavenumbers_cm-1": "38 77 97 121 131 164 179 459 563", "to_the_nearest_spectators_Å": ["Mo1–I(l) 3.12", "Mo1–I(l) 3.13", "F2–I(l) 2.91"], "structure_Å": "Mo1 0.00 0.00 1.73; F2 2.37 -1.73 1.77; F3 0.25 -0.17 3.63; Mo(s) -1.03 -1.33 -0.16; Mo(s) -1.79 1.26 -0.18; Mo(s) 1.58 -1.12 0.05; Mo(s) 0.91 1.40 -0.16; I(l) 0.90 2.95 2.23; I(l) -2.48 -1.83 2.23; I(l) 4.69 -3.37 2.39"}}, "doubts": ["Some of these results are doubtful; see the notes after them."], "notes_on_the_results": {"doubts": ["On a rigid slab the saddle has no imaginary mode, so its lowest one is left out of the rates."]}, "run_times": ["a search for a fragment's layers with the learned potential PET-MAD (74 atoms): 528 s on 16 vCPUs (AMD EPYC).", "anneals by molecular dynamics, and relaxations with a learned potential, and not DFT (71 atoms): 73 s on one shared H100.", "relaxations with a learned potential, and not DFT (71 atoms): 1 s on one shared H100.", "rev-vdW-DF2 relaxation of a slab in our DFT code, 5 runs (71 atoms): 49 to 97 s each on 16 vCPUs (AMD EPYC).", "rev-vdW-DF2 single point on a slab in our DFT code, with a search for lower electronic states, 4 runs (71 to 74 atoms): 24 to 459 s each on 16 vCPUs (AMD EPYC).", "a search for a fragment's poses with the learned potential PET-MAD (67 atoms): 107 s on 16 vCPUs (AMD EPYC).", "a search for a step's saddles with the learned potential PET-MAD, 2 runs (67 to 74 atoms): 517 to 1,498 s each on 16 vCPUs (AMD EPYC, Intel Xeon).", "a search for a fragment's poses among spectators with the learned potential PET-MAD (74 atoms): 288 s on 16 vCPUs (Intel Xeon).", "rev-vdW-DF2 search for a saddle and its ends in our DFT code, with the learned potential PET-MAD choosing the steps (74 atoms): 1,337 s on 16 vCPUs (Intel Xeon).", "r²SCAN+rVV10 single point on a slab in our DFT code, with a search for lower electronic states, 2 runs (71 to 74 atoms): 271 to 484 s each on 16 vCPUs (AMD EPYC, Intel Xeon).", "optB88-vdW single point on a slab in our DFT code, with a search for lower electronic states, 2 runs (71 to 74 atoms): 50 to 81 s each on 16 vCPUs (AMD EPYC, Intel Xeon).", "RPBE single point on a slab in our DFT code, with a search for lower electronic states, 2 runs (71 to 74 atoms): 38 to 40 s each on 16 vCPUs (AMD EPYC).", "rev-vdW-DF2 force constants of an adsorbate by finite differences in our DFT code (74 atoms): 295 s on 16 vCPUs (AMD EPYC)."]}